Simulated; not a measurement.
{"formula": "GaTe", "space_group": "C2/m", "property": "sound speeds, the Debye temperature, and rough estimates of the thermal conductivity", "method": {"name": "Christoffel's equation for sound, starting from the crystal as relaxed in revTPSS", "program": "VASP 6.6.1", "run_in": "revTPSS", "by_quantity": ["Debye temperature, longitudinal speed of sound, transverse speed of sound: revTPSS, from the elastic constants"], "in_general": "The elastic constants, from strained cells in the ground state's own method, give the speeds and the Debye temperature. Cahill's model gives the conductivity of a glass, and Slack's formula a rough one for the crystal, with no scattering calculated and the anharmonicity guessed from Poisson's ratio. In our test on 51 measured crystals, with r²SCAN's elastic constants, Slack's was typically off by a factor of 2.6, either way. The ground state's own program gives the stresses. Our own scripts fit the elastic constants to them, and apply the published formulas.", "caveats": ["revTPSS has no long-range dispersion forces, so any speed that rests on contacts between neutral layers, chains or molecules is unsure."]}, "notes": ["revTPSS has no long-range dispersion forces, so any speed that rests on contacts between neutral layers, chains or molecules is unsure."], "structure": {"cell": {"a": 18.232, "b": 4.089, "c": 10.808, "beta": 108.01}, "sites": [["Ga", "4i", 0.0627, 0, 0.0842], ["Ga", "4i", 0.2612, 0, 0.6944], ["Ga", "4i", 0.3583, 0, 0.583], ["Te", "4i", 0.0455, 0, 0.3226], ["Te", "4i", 0.3366, 0, 0.3287], ["Te", "4i", 0.3478, 0, 0.9432]], "relaxed_in": "revTPSS", "starting_structure": "a measured one from the Crystallography Open Database"}, "values": {"longitudinal_sound_speed_of_a_polycrystal_in_km/s": 2.1, "shear_sound_speed_of_a_polycrystal_in_km/s": 1.31, "Debye_mean_of_the_sound_speeds_in_km/s": 1.2, "highest_sound_speed_in_any_direction_in_km/s": 3.51, "lowest_sound_speed_in_any_direction_in_km/s": 0.81, "acoustic_impedance_of_a_polycrystal_in_MRayl": 10.8, "Debye_temperature_from_the_elastic_constants_in_K": 112, "least_lattice_thermal_conductivity_at_300_K_by_Cahill's_model_in_W/(m_K)": 0.26, "lattice_thermal_conductivity_at_300_K_by_Slack's_formula_in_W/(m_K)": 0.6}, "notes_on_the_results": {"notes": ["Sound, from the elastic constants by VASP's revTPSS: in a polycrystal 2.10 km/s lengthwise and 1.31 in shear, from a bulk modulus of 11.0 GPa, a shear modulus of 8.8 GPa and a density of 5.13 g/cm³. Its acoustic impedance is 10.8 MRayl.", "The three waves' speeds in km/s are 1.71, 1.35 and 0.88 along a; 3.51, 1.89 and 0.81 along b; 2.39, 1.22 and 0.89 along c. Over all directions they range from 0.81 to 3.51.", "Debye temperature: 112 K, from a mean speed of 1.20 km/s, which is over the single crystal's directions and weights the slowest waves most.", "Cahill's model gives 0.26 W/(m K) at 300 K for the conductivity that its lattice would have as a glass, which is roughly the least that it could have.", "Slack's formula gives 0.62 W/(m K) at 300 K, for 12 atoms in the primitive cell and a Grüneisen parameter of 1.23, which is only guessed from Poisson's ratio, 0.18. No scattering of phonons was calculated."]}, "run_times": {"this_calculation": ["The learned potential PET-OMat, finite-difference Hessian to precondition DFT's relaxation, 9 runs (12 atoms): 10 to 12 s each on 4 vCPUs, summing to 94 s.", "VASP, revTPSS relaxation in a fixed cell for the elastic constants, 9 runs (12 atoms, 60 k-points): from 2.8 min (2 steps) to 9.0 min (3 steps) on 16 vCPUs, summing to 51 min.", "Together these used 14 vCPU-hours."]}}